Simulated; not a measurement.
{"formula": "Sc2CrHfS6", "space_group": "R3", "property": "altermagnetism and spin splitting", "method": {"name": "r²SCAN", "program": "dft", "known_error": "Its classing of a given order agreed with a second analysis for all 137 antiferromagnets in our tests, so it is as sure as the calculated order and structure."}, "notes": ["These values belong to the calculated collinear order, which may well not be the real one, and another order would have others.", "The values leave out spin–orbit coupling.", "The remaining notes are on the crystal's structure and ground state.", "r²SCAN can choose the wrong magnetic order, or give one to a crystal that really has none.", "r²SCAN puts the magnetic metals Cr, Fe and Co too low in energy beside many of their compounds, so this crystal's energy above the hull may be too high."], "caution": "The crystal's structure or ground state is in some doubt; see the notes after the results.", "structure": {"cell": {"a": 6.374, "c": 17.517}, "sites": [["Sc", "3a", 0, 0, 0], ["Sc", "3a", 0, 0, 0.4992], ["Cr", "3a", 0, 0, 0.1902], ["Hf", "3a", 0, 0, 0.6889], ["S", "9b", 0.0245, 0.3511, 0.262], ["S", "9b", 0.0278, 0.6773, 0.7632]], "relaxed_in": "r²SCAN", "starting_structure": "a calculated one from the Alexandria database"}, "values": {"is_altermagnet": false, "largest_spin_moment_within_a_sphere_μB": 3.3}, "ground_state": {"method": "r²SCAN", "program": "dft", "energy_above_hull_meV_per_atom": 59, "magnetic_order": "antiferromagnetic", "kind_of_order_is_decided_in_this_method": false}, "notes_on_the_results": {"notes": ["In the calculated order, spins are opposed in 2/3 of the Cr–Cr pairs at 6.37 Å and in 1/3 at 6.90 Å. The real crystal's pattern can be another.", "It isn't an altermagnet, since a translation takes one spin's atoms to the other's, which makes the two spins' bands the same at every k-point. None of the orders that were searched is one.", "The remaining notes are on the crystal's structure and ground state.", "The magnetic order is undecided, since the lowest states are too close to rank with confidence.", "In its magnetic order, a distortion strains the crystal by up to 2.1% and shifts atoms by up to 0.08 Å, which is averaged out in the structure that is given.", "Without a U, the gap in r²SCAN of a compound with moments on an open d shell can be several times too narrow."]}}